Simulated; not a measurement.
{"formula": "Zr3AlN", "space_group": "Cmcm", "property": "dilute substitutional solute", "of": {"solute": "O", "on_the_site_of": "N"}, "method": {"name": "r²SCAN supercell, relaxed in a fixed cell and corrected for its strain", "program": "dft", "known_error": "In pure non-magnetic metals, plain r²SCAN missed 22 measured heats of solution by 0.13 eV on average and up to 0.5, 32 changes of volume by 0.6 Å³ and up to 3.8, with transition metals' the worst, and 18 bindings with a vacancy by 0.07 eV and up to 0.2, and all three heats at saturation were 0.3 to 0.7 eV too high; no compound was checked."}, "notes": ["One atom of O took the place of one of N in a supercell of 60 atoms that repeats every 10.1 Å, and the atoms were relaxed in the fixed cell."], "structure": {"cell": {"a": 3.37, "b": 11.54, "c": 8.996}, "sites": [["Zr", "4c", 0, 0.0451, 0.25], ["Zr", "8f", 0, 0.3733, 0.0422], ["Al", "4c", 0, 0.7474, 0.25], ["N", "4a", 0, 0, 0]], "relaxed_in": "r²SCAN", "starting_structure": "a calculated one from the Materials Project"}, "values": {"replaces": "N", "heat_of_solution_from_its_element_eV": -5.93, "chemical_potential_of_the_replaced_atom_for_that_heat_from_its_element_eV": -4.24, "heat_of_solution_at_saturation_eV": -0.07, "change_of_volume_Å3_per_solute_atom": -0.8}, "ground_state": {"method": "r²SCAN", "program": "dft", "energy_above_hull_meV_per_atom": 0, "magnetic_order": "none"}, "notes_on_the_results": {"notes": ["Its heat of solution on N is −5.93 eV, counted from O₂ molecules, so dissolving it gives off heat. That is for the growth of the host that favours the solute most, with a chemical potential, counted from the element at 0 K, of −4.24 eV for N, in equilibrium with solid Zr₃Al from the Materials Project. At saturation the heat on N is −0.07 eV, with chemical potentials, counted from the elements at 0 K, of −5.67 eV for O and −4.04 eV for N, in equilibrium with solid Zr₄Al₃ from the Materials Project, solid ZrO (structure by analogy) and solid Zr₂O from OQMD. That heat depends on how stable solid ZrO and solid Zr₂O really are, for which only a predicted structure was used. With little or no cost even then, it may dissolve far beyond the dilute limit, or form a compound that isn't listed. The other elements' sites weren't calculated, and may be cheaper.", "Relaxing moves the nearest atoms: 6 Zr by 0.02 Å outwards. The O stays on the site, and as nearest neighbours has 6 Zr at 2.29 to 2.33 Å. By the cell's stress and the host's bulk modulus, each atom of O would shrink the crystal by 0.8 Å³, or 5% of a mean atom's volume. This state has no moments, and no run started with one on the solute.", "No site between the atoms was calculated. The cell was relaxed again after the O had been pushed 0.3 Å off its place, so that no symmetry could hold it. That gained no more than 0.02 eV. A lower form may still have been missed. Zero-point motion and the entropy of vibrations are left out."]}, "run_times": {"this_property": ["Choice of a supercell: 2 s on 16 vCPUs (Intel Xeon).", "r²SCAN single point, 3 runs (10 atoms, 864 k-points): 15 to 42 s each on 4 vCPUs (AMD EPYC), summing to 99 s.", "r²SCAN relaxation in a fixed cell, 3 runs (60 atoms, 16 k-points): from 22 s (4 steps) to 53 s (5 steps) on 16 vCPUs (AMD EPYC), summing to 99 s.", "r²SCAN single point, 2 runs (60 atoms): 39 s (16 k-points, spin-polarised) and 68 s (144 k-points) on 16 vCPUs (AMD EPYC).", "Together these used 62 vCPU-minutes.", "Its runs, timed or not, include those on the perfect crystal, but not any shared ones behind its elements' energies and its competing phases."]}}